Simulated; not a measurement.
{"formula": "Hf2IrAl3", "space_group": "P6_3/mmc", "property": "Bader charges", "method": {"name": "r²SCAN, with Bader's analysis of the density", "program": "our DFT code", "known_error": "In our tests on over 100 crystals, our DFT code's and VASP's mean charges of an element differed by 0.01 e in the median, and by about 0.3 e at most, in perchlorates, where our DFT code's match a calculation with all the electrons."}, "notes": ["A Bader charge is not an oxidation state: in a salt it's usually smaller, and in an alloy it also counts how the atoms share the space.", "Our own script averages the atoms' charges, and gives any maximum of the density on a bond between two like atoms of a non-metal or metalloid to those atoms.", "Electrons between the atoms, as in an electride, count as an atom's unless the density has a maximum there.", "The values leave out spin–orbit coupling."], "caution": "The crystal's structure or ground state is in some doubt; see the notes after the results.", "structure": {"cell": {"a": 5.237, "c": 8.392}, "sites": [["Hf", "4f", "1/3", "2/3", 0.0622], ["Ir", "2a", 0, 0, 0], ["Al", "6h", 0.832, 0.664, 0.25]], "relaxed_in": "r²SCAN", "starting_structure": "a calculated one from the Alexandria database"}, "values": {"mean_charges_e": {"Hf": 1.22, "Ir": -4.48, "Al": 0.68}, "mean_basin_volumes_Å3": {"Hf": 15.8, "Ir": 33.6, "Al": 11.5}}, "ground_state": {"method": "r²SCAN", "program": "our DFT code", "energy_above_hull_meV_per_atom": 0, "magnetic_order": "ferromagnetic"}, "notes_on_the_results": {"notes": ["The remaining notes are on the crystal's structure and ground state.", "DFT often gives a metal weak moments that the real one lacks, so this one's may not be real."]}, "run_times": {"this_property": ["Our DFT code, r²SCAN single point with Bader charges (12 atoms, 600 k-points, spin-polarised): 33 s on 16 vCPUs (AMD EPYC)."]}}